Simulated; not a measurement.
{"material": "amorphous SiO₂", "defect": "Se in place of O", "method": "These results are calculated by density functional theory, in the hybrid HSE06 unless a key names another functional. The film is modelled by 6 periodic cells, with no surface, which were chosen from 12 for a low energy, a wide gap and few dangling bonds. First the learned potential PET-MAD-S 1.6 quenched them from the melt at about 80 K/ps, with springs to keep hot anions from pairing. r²SCAN then aged each by keeping whichever of over 100 local disturbances lowered it, and r²SCAN+rVV10 relaxed it to zero stress. Plain r²SCAN then relaxed its atoms once more. Each site is a random O atom of a cell. The film only relaxes about the defect, and isn't melted or annealed with it, so an impurity that was there during growth may be bonded otherwise. Our plane-wave PAW DFT code relaxed each charge at fixed volume and spin, first in r²SCAN (500 eV) from distorted starts and from the neighbouring charges' structures, and then in HSE06 (450 eV) from the best of those, at the k-point (¼, ¼, ¼), with Γ too for the band edges. Spin–orbit coupling and zero-point motion are left out. Charged cells have Kumagai and Oba's correction, and vertical levels that of Gake et al., both in our own code, with the film's dielectric constants from perturbation theory in r²SCAN, at Γ in one to three of its cells.", "known_error": "In our tests, mostly on vacancies, H and main-group guests in oxides and nitrides, a site's thermodynamic level in HSE06 moved by 0.05 eV in VASP at the same structures (root mean square), by 0.2 in a cell four times as large, and by 0.2 with 60% more starts, which moved a mean of six sites by 0.1. Most hardly moved, and a few by 1 eV or more. Those starts moved HSE06's vertical levels by 0.4 eV, and formation energies in both HSE06 and r²SCAN by 0.2, apart from two sites in Si₃N₄. Where we compared them, HSE06's gaps of such cells lay from about 1.5 eV under measured ones (SiO₂ and AlN) to about 1 over (Nb₂O₅), so whether a level near an edge is in a real film's gap isn't settled.", "check_against_measurements": "In HSE06, eleven vertical levels in amorphous oxides were 0.9 eV from measured absorption, photoemission and detrapping energies (root mean square), which misses our bar of 0.6, though an absorption also has the attraction that these leave out. The error in a change was 1.2 eV, against 2.1 for predicting none. HSE06's thermodynamic levels in two silicate glasses failed against redox potentials in melts: under 80% of pairs were in order, and changes were worse than predicting none. A melt compensates each charge and these cells don't, and the errors follow the defect's charge, by about 1 eV for each unit.", "warnings": ["Some of these results are doubtful; see the notes after them."], "definitions": "A level is the Fermi level at which two relaxed charges are equal in energy, whatever barrier lies between them. A vertical level keeps the atoms of its first charge, and has no attraction between electron and hole. Each method's edges are its own highest filled and lowest empty levels of the same cell with nothing added. They can be tail states, and they and the film's own traps can lie on the miscoordinated atoms that a fast quench leaves. U is the level at which a charge gains an electron less that at which it loses one. It is given only at sites where every carrier is on or beside the defect, so its mean needn't be the difference of the mean levels. A carrier counts as spread if under about half of it lies in a sphere of 15 atoms' volume. So small a cell can't hold a shallow, hydrogen-like state. A state with no unpaired electron is spin-restricted. Each method has its own state of each charge, which is the lowest that it found, except that one with a spread carrier has to be 0.7 eV lower to count, and one with a carrier trapped elsewhere 0.5 eV. Charges that weren't tried can be lower, as the film itself can trap further carriers. A bond is any contact within 0.45 Å of the covalent radii's sum that no third atom bridges at over 80°. Formation energies have the Fermi level at the method's own valence edge, and exchange atoms with trigonal Se and O₂ molecules. They leave out what the glass itself gained, where undoing the defect shows a gain. An atom's spin or share is that in its Voronoi cell.", "charges_tried": ["+2", "+1", "0", "−1"], "site": "1 of 6", "place_angstrom": [10.48, 2.21, 10.49], "bonds_of_the_O_that_was_there_in_r2scan": "Si at 1.62, Si at 1.63 Å", "the_host_cells_atoms_by_number_of_bonds_in_r2scan": {"O": {"2": 72}, "Si": {"4": 36}}, "structure_before_relaxing_made_from_the_r2scan_host": {"lattice_angstrom": [[11.376, -0.183, 0.083], [-0.183, 11.779, 0.377], [0.083, 0.377, 11.96]], "positions_angstrom": {"O1": [1.97, 9.82, 11.91], "O2": [2.3, 9.64, 4.19], "O3": [1.3, 4.61, 3.98], "O4": [5.87, 3.27, 6.01], "O5": [4.55, 8.43, 3.78], "O6": [4.61, 11.02, 4.01], "O7": [11.03, 9.3, 10.87], "O8": [1.16, 7.24, 3.78], "O9": [1.61, 10.75, 9.49], "O10": [3.93, 6.27, 11.7], "O11": [4.97, 10.13, 6.44], "O12": [10.45, 5.49, 7.13], "O13": [9.49, 6.19, 12.12], "O14": [6.29, 6.56, 4.25], "O15": [8.74, 8.62, 4.32], "O16": [3.85, 6.69, 9.14], "O17": [0.23, 9.35, 2.57], "O18": [5.28, 1.68, 1.22], "O19": [6.49, 10.69, 10.13], "O20": [9.2, 9.83, 6.56], "O21": [8.81, 4.47, 2.39], "O22": [4.32, 10.02, 8.95], "O23": [0.41, 2.1, 4.07], "O24": [6.4, 5.69, 6.76], "O25": [2.71, 11.08, 7.15], "O26": [5.01, 6.68, 1.91], "O27": [6.47, 3.86, 8.61], "O28": [10.86, 10.85, 0.69], "O29": [0.01, 9.15, 5.22], "O30": [6.12, 5.9, 10.27], "O31": [1.33, 6.48, 8.06], "O32": [1.57, 1.25, 7.79], "O33": [4.58, 4.18, 1.63], "O34": [8.68, 10.7, 11.4], "O35": [2.53, 0.57, 12.23], "O36": [7.26, 2.81, 3.79], "O37": [0.4, 1.68, 1.44], "O38": [8.39, 0.94, 9.36], "O39": [8.34, 3.88, 6.79], "O40": [9.13, 7.06, 2.36], "O41": [0.98, 3.34, 6.29], "O42": [11.14, 4.56, 11.08], "O43": [3.51, 9.99, 1.9], "O44": [5.22, 8.38, 10.73], "O45": [10.27, 3.97, 5.01], "O46": [10.62, 11.44, 3.35], "O47": [2.98, 8.46, 7.41], "O48": [6.85, 8.41, 2.46], "O49": [8.49, 4.7, 10.19], "O50": [8.59, 6.02, 5.35], "O51": [1.84, 8.19, 9.87], "O52": [10.85, 8.11, 7.69], "O53": [10.34, 6.46, 9.56], "O54": [6.0, 0.86, 5.24], "O55": [10.48, 1.89, 7.87], "O56": [2.49, 5.82, 1.98], "O57": [6.36, 3.37, 11.1], "O58": [7.77, 2.43, 1.17], "O59": [2.82, 2.29, 1.79], "O60": [9.56, 1.97, 2.91], "O61": [0.11, 10.85, 7.28], "O62": [9.08, 9.69, 2.03], "O63": [10.58, 11.65, 9.97], "O64": [0.95, 3.55, 8.92], "O65": [7.04, 0.82, 11.59], "O66": [11.23, 5.51, 2.11], "O67": [4.67, 2.54, 3.69], "O68": [4.29, 10.86, 11.42], "O69": [7.08, 10.49, 5.05], "O70": [1.66, 2.88, 11.32], "O71": [7.17, 8.11, 6.27], "Si72": [8.43, 8.43, 2.76], "Si73": [10.99, 1.27, 2.9], "Si74": [2.52, 7.44, 8.6], "Si75": [9.83, 5.47, 10.72], "Si76": [10.29, 10.69, 11.25], "Si77": [1.83, 1.63, 0.7], "Si78": [5.08, 9.95, 10.34], "Si79": [6.75, 4.14, 7.05], "Si80": [5.96, 2.37, 4.67], "Si81": [9.43, 4.84, 6.08], "Si82": [3.73, 9.78, 3.46], "Si83": [5.6, 11.08, 5.29], "Si84": [8.33, 2.94, 2.59], "Si85": [7.11, 6.62, 5.65], "Si86": [11.09, 6.58, 8.14], "Si87": [2.96, 10.51, 0.49], "Si88": [1.41, 11.43, 8.04], "Si89": [4.35, 2.66, 2.11], "Si90": [10.75, 9.39, 6.72], "Si91": [0.4, 3.38, 10.44], "Si92": [3.75, 9.9, 7.46], "Si93": [4.8, 6.82, 10.46], "Si94": [0.4, 3.55, 4.8], "Si95": [1.25, 9.54, 10.5], "Si96": [0.92, 8.83, 3.95], "Si97": [9.98, 1.26, 9.28], "Si98": [6.57, 1.88, 0.26], "Si99": [9.66, 5.68, 1.75], "Si100": [1.19, 5.85, 2.94], "Si101": [0.66, 2.57, 7.66], "Si102": [8.03, 9.31, 5.59], "Si103": [5.67, 7.51, 3.1], "Si104": [7.53, 11.69, 10.82], "Si105": [10.56, 10.31, 2.19], "Si106": [3.94, 5.63, 1.33], "Si107": [6.88, 4.48, 10.05], "Se108": [10.48, 2.21, 10.49]}}, "gap_in_hse06_ev": 7.56, "gap_in_r2scan_ev": 6.42, "levels": [{"charges": "+2/+1", "above_valence_edge_in_hse06_ev": 0.4, "below_conduction_edge_in_hse06_ev": 7.16, "above_valence_edge_in_r2scan_ev": -0.54}, {"charges": "+1/0", "above_valence_edge_in_hse06_ev": 2.07, "below_conduction_edge_in_hse06_ev": 5.49, "above_valence_edge_in_r2scan_ev": 1.24}, {"charges": "0/−1", "above_valence_edge_in_hse06_ev": 7.44, "below_conduction_edge_in_hse06_ev": 0.12, "above_valence_edge_in_r2scan_ev": 6.46}], "vertical_levels": [{"from_charge": "+2", "to_charge": "+1", "above_valence_edge_in_hse06_ev": 3.21, "below_conduction_edge_in_hse06_ev": 4.35}, {"from_charge": "+1", "to_charge": "+2", "above_valence_edge_in_hse06_ev": -1.31, "below_conduction_edge_in_hse06_ev": 8.87, "notes_on_hse06": ["Here it lies within the valence band."]}, {"from_charge": "+1", "to_charge": "0", "above_valence_edge_in_hse06_ev": 3.18, "below_conduction_edge_in_hse06_ev": 4.39}, {"from_charge": "0", "to_charge": "+1", "above_valence_edge_in_hse06_ev": 1.0, "below_conduction_edge_in_hse06_ev": 6.56}, {"from_charge": "−1", "to_charge": "0", "above_valence_edge_in_hse06_ev": 5.05, "below_conduction_edge_in_hse06_ev": 2.51}], "u_by_charge_in_hse06_ev": {"+1": 1.67, "0": 5.37}, "states_in_hse06": [{"charge": "+2", "unpaired_electrons": 0, "carriers": "on or beside the defect", "lowest_of_the_charges_tried_at_fermi_levels": "below 0.40 eV", "formation_energy_in_r2scan_ev": 3.94, "correction_included_in_hse06_ev": 2.02, "bonds_of_the_added_Se": "O at 1.99, Si at 2.27, Si at 2.32 Å", "new_bonds_between_anions": ["O63–Se108 at 1.99 Å"], "other_minima": [{"uncorrected_energy_over_this_in_hse06_ev": 0.39, "unpaired_electrons": 2}], "unpaired_electrons_tried_in_either_method": [0, 2], "starts": {"HSE06": 2, "r²SCAN": 13}, "largest_force_ev_per_angstrom": 0.042, "relaxed_positions_of_atoms_that_moved_over_0.15_angstrom": {"O4": [6.06, 3.16, 6.01], "O5": [4.42, 8.42, 3.58], "O7": [10.99, 9.45, 10.75], "O9": [1.53, 10.91, 9.46], "O12": [10.43, 5.67, 7.0], "O14": [6.11, 6.59, 4.36], "O15": [8.76, 8.48, 4.37], "O17": [0.14, 9.37, 2.7], "O18": [5.42, 1.63, 1.25], "O25": [2.65, 10.96, 7.06], "O28": [10.8, 10.81, 0.83], "O32": [1.65, 1.27, 7.64], "O35": [2.54, 0.66, 11.98], "O36": [7.41, 2.72, 3.74], "O37": [0.56, 1.64, 1.44], "O38": [8.34, 0.65, 9.02], "O39": [8.44, 3.91, 6.92], "O40": [9.17, 7.14, 2.23], "O42": [11.01, 4.34, 11.04], "O43": [3.33, 10.21, 1.92], "O50": [8.45, 5.89, 5.26], "O51": [1.8, 8.29, 9.75], "O52": [10.85, 8.2, 7.82], "O54": [6.17, 0.78, 5.2], "O58": [7.9, 2.39, 1.09], "O59": [2.98, 2.02, 1.95], "O60": [9.76, 2.15, 2.75], "O62": [8.98, 9.77, 2.18], "O63": [10.59, 12.09, 10.43], "O64": [1.11, 3.46, 8.96], "O65": [7.11, 0.91, 11.37], "O67": [4.83, 2.52, 3.73], "O69": [7.07, 10.33, 5.0], "O70": [1.96, 3.15, 11.52], "Si76": [10.24, 10.68, 11.41], "Si77": [2.01, 1.63, 0.76], "Si80": [6.13, 2.3, 4.66], "Si89": [4.47, 2.58, 2.17], "Si91": [0.78, 3.5, 10.51], "Si97": [9.79, 1.26, 9.02], "Si104": [7.46, 11.6, 10.69], "Si105": [10.48, 10.33, 2.37], "Se108": [10.36, 1.95, 11.1]}}, {"charge": "+1", "unpaired_electrons": 1, "carriers": "on or beside the defect", "lowest_of_the_charges_tried_at_fermi_levels": "above 0.40 eV and below 2.07 eV", "formation_energy_in_r2scan_ev": 3.4, "correction_included_in_hse06_ev": 0.59, "bonds_of_the_added_Se": "Si at 2.32, Si at 2.33 Å", "atoms_with_most_spin": [{"atom": "Se108", "spin": 0.79}], "unpaired_electrons_tried_in_either_method": [1], "starts": {"HSE06": 1, "r²SCAN": 12}, "largest_force_ev_per_angstrom": 0.028, "relaxed_positions_of_atoms_that_moved_over_0.15_angstrom": {"O1": [1.95, 9.97, 11.84], "O5": [4.59, 8.55, 3.57], "O9": [1.52, 10.74, 9.36], "O12": [10.43, 5.63, 7.06], "O35": [2.57, 0.74, 12.02], "O36": [7.4, 2.77, 3.88], "O38": [8.32, 0.75, 9.12], "O40": [9.28, 7.06, 2.33], "O42": [11.25, 4.78, 10.82], "O43": [3.36, 10.27, 1.93], "O48": [6.92, 8.28, 2.34], "O53": [10.21, 6.64, 9.47], "O58": [7.72, 2.31, 1.26], "O59": [2.89, 2.18, 1.96], "O60": [9.68, 2.09, 2.81], "O61": [0.06, 10.95, 7.13], "O63": [10.63, 11.79, 10.06], "O64": [1.11, 3.41, 9.0], "O65": [7.06, 0.87, 11.44], "O66": [11.24, 5.36, 2.09], "O67": [4.83, 2.48, 3.7], "O70": [1.84, 3.21, 11.53], "Si75": [9.84, 5.61, 10.63], "Si77": [1.95, 1.71, 0.76], "Si91": [0.67, 3.6, 10.52], "Si97": [9.85, 1.2, 9.17], "Se108": [10.11, 2.27, 11.21]}}, {"charge": "0", "unpaired_electrons": 0, "lowest_of_the_charges_tried_at_fermi_levels": "above 2.07 eV and below 7.44 eV", "formation_energy_in_r2scan_ev": 4.64, "bonds_of_the_added_Se": "Si at 2.23, Si at 2.25 Å", "unpaired_electrons_tried_in_either_method": [0], "starts": {"HSE06": 1, "r²SCAN": 12}, "largest_force_ev_per_angstrom": 0.023, "relaxed_positions_of_atoms_that_moved_over_0.15_angstrom": {"O1": [1.98, 10.0, 11.83], "O2": [2.37, 9.43, 4.2], "O5": [4.73, 8.66, 3.51], "O6": [4.47, 11.1, 4.17], "O8": [1.05, 7.17, 3.68], "O9": [1.52, 10.69, 9.32], "O18": [5.21, 1.66, 1.05], "O19": [6.5, 10.53, 10.18], "O20": [9.17, 9.9, 6.41], "O22": [4.25, 10.15, 9.02], "O35": [2.56, 0.78, 12.02], "O36": [7.41, 2.81, 3.94], "O38": [8.32, 0.71, 9.12], "O40": [9.35, 7.0, 2.38], "O42": [11.31, 4.9, 10.76], "O43": [3.33, 10.33, 1.96], "O44": [5.05, 8.36, 10.74], "O48": [6.99, 8.19, 2.23], "O49": [8.51, 4.93, 10.07], "O52": [10.87, 8.24, 7.58], "O53": [10.24, 6.75, 9.49], "O57": [6.54, 3.47, 11.15], "O58": [7.65, 2.25, 1.35], "O59": [2.88, 2.25, 1.92], "O61": [0.09, 10.95, 7.07], "O64": [1.06, 3.39, 9.03], "O65": [7.05, 0.86, 11.44], "O66": [11.25, 5.27, 2.07], "O67": [4.86, 2.47, 3.65], "O70": [1.75, 3.24, 11.54], "Si72": [8.52, 8.32, 2.69], "Si75": [9.87, 5.65, 10.61], "Si77": [1.9, 1.76, 0.74], "Si86": [11.03, 6.73, 8.08], "Si87": [2.94, 10.7, 0.45], "Si90": [10.73, 9.47, 6.56], "Si91": [0.52, 3.59, 10.54], "Se108": [10.0, 2.33, 11.17]}}, {"charge": "−1", "unpaired_electrons": 1, "carriers": "on or beside the defect", "lowest_of_the_charges_tried_at_fermi_levels": "above 7.44 eV", "formation_energy_in_r2scan_ev": 11.1, "correction_included_in_hse06_ev": 0.28, "bonds_of_the_added_Se": "Si at 2.20, Si at 2.64 Å", "atoms_with_most_spin": [{"atom": "Si91", "spin": 0.41, "from_the_added_atom_angstrom": 2.6, "bonds": "O at 1.65, O at 1.66, O at 1.68, Se at 2.64 Å"}, {"atom": "Se108", "spin": 0.24}, {"atom": "O64", "spin": 0.1, "from_the_added_atom_angstrom": 4.1, "bonds": "Si at 1.61, Si at 1.68 Å"}], "unpaired_electrons_tried_in_either_method": [1], "starts": {"HSE06": 1, "r²SCAN": 12}, "largest_force_ev_per_angstrom": 0.043, "relaxed_positions_of_atoms_that_moved_over_0.15_angstrom": {"O1": [2.0, 9.97, 11.83], "O5": [4.62, 8.53, 3.69], "O13": [9.62, 5.98, 12.07], "O15": [8.68, 8.46, 4.27], "O18": [5.17, 1.68, 0.97], "O32": [1.56, 1.25, 7.64], "O35": [2.62, 0.72, 12.13], "O36": [7.52, 2.82, 4.08], "O37": [0.56, 1.6, 1.57], "O38": [8.45, 0.84, 9.17], "O40": [9.2, 7.02, 2.21], "O42": [11.36, 4.66, 10.62], "O43": [3.45, 10.14, 1.9], "O48": [6.88, 8.29, 2.34], "O49": [8.52, 4.9, 9.97], "O53": [10.33, 6.65, 9.57], "O55": [10.58, 2.2, 8.16], "O57": [6.57, 3.53, 11.21], "O58": [7.48, 2.26, 1.54], "O59": [2.91, 2.2, 2.01], "O60": [9.67, 2.03, 2.84], "O63": [10.7, 11.89, 10.11], "O64": [1.48, 3.52, 8.96], "O65": [7.0, 0.86, 11.44], "O67": [4.98, 2.49, 3.61], "O69": [7.03, 10.37, 4.93], "O70": [1.86, 3.21, 11.6], "Si75": [9.94, 5.44, 10.58], "Si76": [10.33, 10.84, 11.28], "Si77": [1.96, 1.72, 0.8], "Si80": [6.12, 2.33, 4.74], "Si91": [0.69, 3.36, 10.43], "Si97": [9.96, 1.46, 9.5], "Si101": [0.8, 2.66, 7.79], "Se108": [9.73, 2.39, 11.47]}}], "notes_on_the_results": {"warnings": ["HSE06 often shares a hole between two O in silica, as at five of our six sites of Al there, where spin resonance finds it on one."]}}